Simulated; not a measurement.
{"material": "GaN with La on 33.3% of the cation sites, as a (0001) film at +1% biaxial strain", "series": ["GaN with 16 X on cation sites, in a cell of 48 formula units, as a film at +1% strain: the element X changes", "GaN with n La on cation sites, in a cell of 48 formula units, as a film at +1% strain: the number n changes", "GaN with 16 La on cation sites, in a cell of 48 formula units, as a film: the strain changes"], "method": "Plane-wave PAW DFT in our DFT code, with static nuclei, in a neutral periodic cell of 48 formula units, Ga32La16N48. Structures were searched with the learned potential PET-MAD, which also proposed the steps, and relaxed on r²SCAN+rVV10's forces at the k-point (¼, ¼, ¼). Values in r²SCAN, PBEsol and LDA are each relaxed again in that functional, on its own lattice, and HSE06's are single points on the r²SCAN+rVV10 structures. Energies, gaps and charges are taken on four k-points that include Γ, after a search for lower electronic states, which also tries spin in the main method, and in the others if the gap is narrow. A gap is between the last filled and the first empty level there, a defect's included. The smooth cutoff is centred at 570 eV, or 510 eV in HSE06. The film is a bulk cell with no surfaces, whose plane is held at this strain from the same composition's stress-free wurtzite phase (positive is tensile). Its height is free. The cations are in one fixed quasi-random arrangement. Coordinations are Hoppe's effective ones, with their weighted bond lengths. The dopants' and vacancies' sites aren't searched again in the reversed state, so it can differ in energy. Uniform reversal is a climbing elastic band on which the columns of atoms along c are held in step. The atoms are otherwise free. A barrier is its top over the starting state. That top wasn't tested for a second unstable direction, so a lower way may lie beside it. The polarisation is half the charge that a reversal moves along c, by Berry phases. Those phases, and the images' and the reversed state's energies, are at (¼, ¼, ¼). The steepest slope is the field along c at which the band's own path would run downhill throughout. Nothing is relaxed in a field, so it only estimates the intrinsic coercive field. Real films switch by nuclei and moving walls, at lower fields. The free path holds no atoms, and its barrier depends on the cell's size. It was searched with PET-MAD, on which its way between the saddles rests. The other methods have only the saddle that is highest in the main one.", "known_errors": ["The checks against measurements give mean differences, for r²SCAN+rVV10 unless another method is named. Our marks were set beforehand. A value's is in brackets, and changes between compositions or stresses have to be within 50% of their size, with 80% going the right way.", "The polarisation, against the remanent one of AlScN, AlBN, AlYN, AlGdN, GaScN and ZnMgO films: 7% off on 15 values (mark 10%); the changes are 37% off; 6 of 6 go the right way. This met our marks.", "The steepest slope of a uniform reversal's energy against its polarisation, in stress-free cells, against alloy films' coercive fields: 4.0 times as large on 9 values (mark 50%). This missed our marks. In clamped AlScN it's 6 times. Films switch by nuclei and moving walls.", "That slope's relative changes, against those of coercive fields: the changes are 39% off; 12 of 14 go the right way. This met our marks.", "Barriers have no measured values. Other dopants weren't checked, nor the effects of vacancies.", "VASP's r²SCAN+rVV10 differs by 1% on 6 barriers (of 228 meV per formula unit on average).", "In undoped crystals, on 24 barriers (of 409 meV per formula unit on average), the differences from the RPA are 3% for r²SCAN+rVV10, 4% for r²SCAN, 8% for PBEsol, 4% for LDA and 2% for HSE06.", "The free path is searched twice, the second time harder, and the lower sound one is kept. ", "Our DFT code warns that the Berry phases' mesh is coarse, but 2×2×4 k-points changed 7 polarisations by 0.2% at most.", "Another quasi-random arrangement of the dopants changed 12 uniform barriers by 4% on average, and 19 meV per formula unit at most."], "doubts": ["Some of these results are doubtful; see the notes after them."], "starting_state": {"r²SCAN+rVV10": {"a_A": 3.466, "c_A": 5.467, "c_over_a": 1.577, "mean_u": 0.3849, "least_and_most_buckling_of_a_column_A": [0.22, 0.86], "volume_per_cation_site_A3": 28.43, "by_element": {"Ga": {"coordination": 3.9, "bond_A": 1.987, "bader_charge_e": 1.58}, "La": {"coordination": 4.1, "bond_A": 2.381, "bader_charge_e": 1.83}, "N": {"coordination": 3.2, "bond_A": 2.025, "bader_charge_e": -1.67}}, "mean_stress_in_the_plane_GPa": 1.8}, "gap_eV": {"r²SCAN+rVV10": 1.48, "HSE06": 2.27}}, "uniform_reversal": {"by the layered hexagonal structure": {"motion": "Each buckled layer flattens, and buckles the other way.", "barrier_meV_per_formula_unit": {"r²SCAN+rVV10": 301.5, "r²SCAN": 281.7, "PBEsol": 284.3, "LDA": 305.4, "HSE06": 286.0}, "polarisation_uC_per_cm2": {"r²SCAN+rVV10": 106.4, "r²SCAN": 105.3, "PBEsol": 105.6, "LDA": 108.5}, "steepest_slope_as_a_field_there_and_back_MV_per_cm": {"r²SCAN+rVV10": [35.3, 29.6], "r²SCAN": [34.8, 28.0], "PBEsol": [33.3, 28.0], "LDA": [35.4, 30.2]}, "reversed_state's_energy_meV_per_formula_unit": {"r²SCAN+rVV10": 4.5, "r²SCAN": 5.3, "PBEsol": 4.5, "LDA": 3.5}, "r²SCAN+rVV10": {"anions'_mean_travel_against_the_cations_A": 1.256, "effective_charge_of_an_anion_over_that_travel_e": -3.01, "images": {"charge_switched_uC_per_cm2": [0.0, 0.4, 2.9, 13.8, 31.1, 48.9, 65.9, 81.3, 95.6, 112.5, 129.2, 147.5, 166.2, 185.1, 202.3, 210.1, 211.8, 212.2, 212.8], "energy_meV_per_formula_unit": [0.0, 4.1, 24.7, 84.7, 168.8, 233.8, 270.4, 288.3, 299.3, 302.2, 297.9, 269.8, 212.6, 130.7, 46.5, 8.0, 3.9, 7.1, 4.5], "largest_force_left_eV_per_A": 0.07}}, "top": {"r²SCAN+rVV10": {"a_A": 3.466, "c_A": 5.813, "c_over_a": 1.677, "mean_u": 0.5097, "least_and_most_buckling_of_a_column_A": [-0.11, 0.0], "volume_per_cation_site_A3": 30.23, "by_element": {"Ga": {"coordination": 3.3, "bond_A": 1.922, "bader_charge_e": 1.56}, "La": {"coordination": 4.1, "bond_A": 2.391, "bader_charge_e": 1.86}, "N": {"coordination": 2.5, "bond_A": 1.941, "bader_charge_e": -1.66}}, "mean_stress_in_the_plane_GPa": -1.0}, "gap_eV": {"r²SCAN+rVV10": 1.1, "HSE06": 1.84}}}}, "lowest_free_path_found": {"search": "PET-MAD relaxed 10 paths, towards 1 reversed state. The one that was kept, by its r²SCAN+rVV10 top, began as the route by the layered hexagonal structure, taken by single columns. It has 4 high summits in PET-MAD, of which r²SCAN+rVV10 refined 1.", "barrier_meV_per_formula_unit": {"r²SCAN+rVV10": 25.5, "PBEsol": 23.0, "LDA": 24.5, "HSE06": 25.2}, "PET-MAD": {"deepest_well_on_the_way_under_both_polar_states_meV_per_formula_unit": 33}, "r²SCAN+rVV10": {"barrier_eV_per_cell": 1.22, "barrier_over_the_lowest_uniform_one": 0.08, "columns_at_the_top": {"under a fifth of the way": 22, "on their way": 1, "over four fifths of the way": 1}}, "top": {"r²SCAN+rVV10": {"a_A": 3.466, "c_A": 5.482, "c_over_a": 1.582, "mean_u": 0.3996, "least_and_most_buckling_of_a_column_A": [-0.45, 0.87], "volume_per_cation_site_A3": 28.51, "by_element": {"Ga": {"coordination": 3.8, "bond_A": 1.98, "bader_charge_e": 1.58}, "La": {"coordination": 4.1, "bond_A": 2.391, "bader_charge_e": 1.84}, "N": {"coordination": 3.1, "bond_A": 2.017, "bader_charge_e": -1.67}}, "mean_stress_in_the_plane_GPa": 1.3}, "gap_eV": {"r²SCAN+rVV10": 1.53, "HSE06": 2.31}}}, "r²SCAN+rVV10_structure_at_the_top_by_the_layered_hexagonal_structure": {"cell_A": [[10.397, 0.0, 0.0], [0.0, 12.005, 0.0], [0.0, 0.0, 11.626]], "fractional_positions": {"Ga": "0.0265 0.0382 0.9376; 0.1691 0.2617 0.9771; 0.0119 0.1490 0.2907; 0.9937 0.0149 0.5101; 0.1603 0.2592 0.4799; 0.9653 0.1836 0.6643; 0.1402 0.4164 0.6951; 0.9964 0.7032 0.1894; 0.1704 0.9374 0.1970; 0.9784 0.4946 0.4686; 0.9850 0.6643 0.6993; 0.1350 0.9229 0.6998; 0.3346 0.1550 0.2343; 0.4885 0.3898 0.2396; 0.5135 0.2497 0.4923; 0.3320 0.4998 0.9660; 0.5070 0.7186 0.9764; 0.5020 0.9219 0.2684; 0.5081 0.7482 0.4497; 0.5334 0.9095 0.6694; 0.8395 0.2397 0.0070; 0.6741 0.1587 0.2441; 0.6762 0.0031 0.4371; 0.8226 0.2486 0.4447; 0.6750 0.1483 0.7399; 0.8293 0.4121 0.7054; 0.6525 0.4902 0.9825; 0.8670 0.9219 0.2937; 0.6695 0.4923 0.4613; 0.8202 0.7340 0.5017; 0.6726 0.6603 0.6859; 0.8235 0.9276 0.6571", "La": "0.1500 0.3987 0.2206; 0.9789 0.4995 0.9405; 0.1235 0.7926 0.9463; 0.1331 0.7681 0.4472; 0.3995 0.9913 0.9185; 0.5167 0.2476 0.0015; 0.3405 0.0158 0.4898; 0.2940 0.1586 0.7464; 0.5088 0.3998 0.7246; 0.3315 0.6654 0.2020; 0.3322 0.4910 0.4745; 0.3307 0.6813 0.7226; 0.7327 0.9639 0.0603; 0.8302 0.4117 0.2273; 0.7860 0.7845 0.8846; 0.6813 0.6693 0.2307", "N": "0.0249 0.9953 0.2734; 0.1809 0.2106 0.2972; 0.9860 0.1722 0.4807; 0.1254 0.4125 0.4392; 0.9695 0.0210 0.6857; 0.1208 0.2637 0.6731; 0.0085 0.1899 0.9853; 0.1819 0.4174 0.9922; 0.9967 0.5509 0.1992; 0.1535 0.7835 0.1816; 0.9723 0.6444 0.5132; 0.1463 0.9393 0.5371; 0.9857 0.4938 0.7243; 0.1314 0.7625 0.7120; 0.9631 0.6797 0.8943; 0.1771 0.9764 0.8712; 0.3436 0.9973 0.2173; 0.4966 0.2317 0.2206; 0.3402 0.2131 0.5186; 0.5342 0.4030 0.5139; 0.3697 0.9723 0.6904; 0.5170 0.2063 0.7800; 0.3119 0.1742 0.9711; 0.4906 0.4320 0.9534; 0.3410 0.4732 0.2551; 0.4992 0.7692 0.2618; 0.3366 0.6922 0.4624; 0.5329 0.9093 0.4656; 0.3003 0.4855 0.6888; 0.5338 0.7525 0.6805; 0.3371 0.6593 0.9641; 0.5474 0.8677 0.9846; 0.6789 0.9957 0.2691; 0.8478 0.2201 0.2683; 0.6600 0.1650 0.4438; 0.8260 0.4119 0.4479; 0.6797 0.9882 0.7354; 0.8060 0.2543 0.6958; 0.7059 0.1477 0.0498; 0.7931 0.3913 0.9923; 0.6324 0.4760 0.2466; 0.8544 0.7852 0.2286; 0.6692 0.6558 0.4467; 0.8382 0.9169 0.4767; 0.6925 0.5116 0.7080; 0.8242 0.7593 0.6722; 0.6647 0.6426 0.9817; 0.9314 0.9160 0.9850"}}, "notes_on_the_results": {"doubts": ["In r²SCAN no saddle was found near the free path's top, so it has no value there.", "In PET-MAD the free path passes through a structure 33 meV per formula unit below both polar states. The barrier that is given counts from the start, and the climb out of that structure is larger."]}, "run_times": ["one route's r²SCAN+rVV10 relaxations and elastic bands in our DFT code, with starts and steps from PET-MAD (96 atoms): 4,446 s on 8 vCPUs (Intel Xeon).", "a search for paths with PET-MAD, and its r²SCAN+rVV10 saddles in our DFT code, 2 runs (96 atoms): 5,075 to 6,240 s each on 8 vCPUs (Intel Xeon).", "r²SCAN+rVV10 single points in our DFT code, with a search for lower electronic states and Bader charges (96 atoms): 1,173 s on 8 vCPUs (Intel Xeon).", "the phases, bands and saddle relaxed again in r²SCAN, in our DFT code, with steps from PET-MAD (96 atoms): 2,420 s on 8 vCPUs (Intel Xeon).", "r²SCAN single points in our DFT code, with a search for lower electronic states (96 atoms): 110 s on 8 vCPUs (Intel Xeon).", "the phases, bands and saddle relaxed again in PBEsol, in our DFT code, with steps from PET-MAD (96 atoms): 918 s on 8 vCPUs (Intel Xeon).", "PBEsol single points in our DFT code, with a search for lower electronic states (96 atoms): 99 s on 8 vCPUs (Intel Xeon).", "the phases, bands and saddle relaxed again in LDA, in our DFT code, with steps from PET-MAD (96 atoms): 1,229 s on 8 vCPUs (Intel Xeon).", "LDA single points in our DFT code, with a search for lower electronic states (96 atoms): 101 s on 8 vCPUs (AMD EPYC).", "HSE06 single points in our DFT code, with a search for lower electronic states (96 atoms): 4,846 s on 16 vCPUs (Intel Xeon).", "r²SCAN+rVV10 single points in our DFT code, with a search for lower electronic states and Berry phases (96 atoms): 586 s on 8 vCPUs (AMD EPYC 9755).", "r²SCAN single points in our DFT code, with a search for lower electronic states and Berry phases (96 atoms): 2,047 s on 8 vCPUs (Intel Xeon).", "PBEsol single points in our DFT code, with a search for lower electronic states and Berry phases (96 atoms): 367 s on 8 vCPUs (Intel Xeon).", "LDA single points in our DFT code, with a search for lower electronic states and Berry phases (96 atoms): 321 s on 8 vCPUs (Intel Xeon)."]}